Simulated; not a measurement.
{"formula": "Ba2IrO4", "space_group": "I4/mmm", "property": "vacancy", "of": {"defect": "Ba vacancy", "charge": 0}, "method": {"name": "r²SCAN supercell, relaxed in a fixed cell", "program": "dft", "known_error": "In 25 pure metals the vacancy's energy was 0.3 eV from the measured one on average and up to 1.1 eV off; no alloy or metallic compound was checked, and of magnetic compounds only two oxides, whose O vacancies were 0.3 and 0.9 eV too high."}, "notes": ["It is in a ferromagnetic supercell of 63 atoms that repeats every 10.8 Å.", "In the compound the chemical potential of Ba is at most its element's, and wherever it is lower, the vacancy costs less by as much.", "The values leave out spin–orbit coupling.", "The remaining notes are on the crystal's structure and ground state.", "Without a U, r²SCAN can turn an insulating oxide or halide with moments into a metal.", "The magnetic orders were compared without spin–orbit coupling, which is strong on Ir, and can change which is lowest.", "r²SCAN can give a metal moments that are too large, or that the real one lacks, and can choose the wrong order."], "caution": "The crystal's structure or ground state is in some doubt; see the notes after the results.", "values": {"formation_energy_with_its_atom_put_in_its_element_eV": 5.98, "the_same_with_no_atom_moved_eV": 6.93, "element_as": "bcc Ba (space group Im-3m)", "change_of_net_moment_muB": 2.7}, "structure": {"cell": {"a": 4.013, "c": 13.364}, "sites": [["Ba", "4e", 0, 0, 0.3547], ["Ir", "2a", 0, 0, 0], ["O", "4c", 0, 0.5, 0], ["O", "4e", 0, 0, 0.1544]], "relaxed_in": "r²SCAN", "starting_structure": "a calculated one from the Materials Project"}, "ground_state": {"method": "r²SCAN", "program": "dft", "energy_above_hull_meV_per_atom": 14, "magnetic_order": "ferromagnetic", "kind_of_order_is_decided_in_this_method": false}, "notes_on_the_results": {"notes": ["Relaxing moves the nearest atoms: 9 O by 0.12 Å outwards on average.", "A learned potential (PET-OMat) gave DFT its first guess, and found no other low minimum by pushing the atoms around this vacancy.", "The remaining notes are on the crystal's structure and ground state.", "The magnetic order is undecided, since the lowest states are too close to rank with confidence.", "Spin–orbit coupling takes the ground state's largest spin moment from 0.41 to 0.21 μB."]}, "run_times": {"this_property": ["The learned potential PET-OMat, relaxations of a supercell with a vacancy (62 atoms, 1 defect position): 50 s on 16 vCPUs (Intel Xeon).", "r²SCAN relaxation in a fixed cell, 2 runs (16 k-points, spin-polarised): 3.8 min (63 atoms, 4 steps) and 4.2 min (62 atoms, 5 steps) on 16 vCPUs (AMD EPYC).", "r²SCAN single point, 3 runs (spin-polarised): from 14 s (7 atoms, 1,728 k-points) to 8.2 min (62 atoms, 192 k-points) on 16 vCPUs (AMD EPYC), summing to 9.5 min.", "r²SCAN single point (7 atoms, 144 k-points, spin-polarised): 9 s on 4 vCPUs (AMD EPYC).", "Together these used 4.9 vCPU-hours.", "Its runs, timed or not, include those on the perfect crystal, but not any shared ones behind its element's energy."]}}